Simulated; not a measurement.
{"subject": "A step of wet etching: the Si–H bond of Si(OSiH₃)₃–H, attacked in water by peracetic acid, as an oxidant, with 3 further water molecules", "context": "The cluster is a free molecule that stands for one site of silicon's native oxide, with no lattice to hold it. The etchant is met in mixtures of HF, H₂O₂ and acetic acid. Clusters and etchants are crossed systematically, so this needn't be a workable etch, and one step's rate isn't a film's etch rate.", "cluster_smiles": "[SiH3]O[Si:1](O[SiH3])(O[SiH3])[H:2]", "etchant_smiles": "[OH:3][O:4]C(C)=O", "numbered_atoms": "1 is the centre, 2 leaves it, and 3 or an atom like it attacks, and parts from 4. Protons on N, O, S and halogens are free to move, so the names are of the starting forms.", "total_charge": 0, "method": {"search": "A learned potential (OrbMol-v2), with a correction for the solvent that we fitted to DFT, searched at random for the complexes, intermediates and saddles, with protons passing directly or by way of the other molecules. It kept only paths on which the named etchant breaks the named bond, though a water may bind the centre too, and which leave the cluster's other bonds whole. So an attack by another of the molecules, on another bond or on a capping group may be faster. Most of that search ran on a quicker network that we taught to copy the potential, which then refined the lowest. All structures are closed shells, so no path by way of radicals, or of the solid's own electrons and holes, was searched.", "structures_and_vibrations": "B3LYP-D4 in PySCF, in a C-PCM continuum of water with SMD's radii (but at least 2 Å for metals), then converged the lowest candidates, followed each saddle downhill to both its ends by relaxations in short steps, and gave the vibrations, by differences of its forces. Its basis is def2-SVP on H to F, and def2-TZVP on heavier atoms without the main groups' f functions, with diffuse functions on N, chalcogens and halogens. Every structure, vibration and energy here is from DFT or beyond. ", "energies": "Final energies are single points by PySCF, in the def2-TZVPD basis with density fitting, in SMD's continuum of water at 25 °C, with SMD18's radii for Br and I and at least 2 Å for each metal. Elements past Kr have def2's scalar-relativistic core potentials, and there is no other relativity, no spin–orbit coupling and no counterpoise correction. The second continuum is C-PCM, with 1.2 times the van der Waals radii (1.32 Å for H, and at least 2.4 Å for metals) and no surface tensions. The values in a vacuum are on the same structures. There most ions with two or more negative charges don't bind their last electrons, which only the basis holds in. CCSD(T) is a composite estimate of its basis limit in a vacuum, with ωB97M-V's solvation energy added: Hartree–Fock in quadruple zeta, MP2's correlation extrapolated from triple and quadruple zeta (both by PySCF), and Psi4's DLPNO-CCSD(T) less its local MP2 in triple zeta, with its normal cut-offs, but for a tight one on pairs and looser ones on triples. The bases are jun-cc-pV(n+d)Z for H, B to F and Al to Cl, cc-pwCVnZ for the d block, and aug-cc-pwCVnZ less its highest diffuse shell for the heavier p block, with core potentials from Cu on. The d block's outer cores and the heavier p block's d shells are correlated, and other cores are frozen. On 14 small reactions of ours, the local approximation was 0.014 eV (0.6% of their mean size) from canonical CCSD(T) on average, and at most 0.04 eV (3%), and bound every complex a little too weakly.", "charges_and_bond_orders": "Charges, Wiberg's bond orders (both in intrinsic atomic orbitals) and frontier levels are ωB97M-V's in SMD. Atoms are numbered by their lines in that point's own structure, and angles are in degrees.", "free_energies": "A free energy adds to each method's energy the zero-point and thermal terms of a rigid rotor and harmonic oscillator, with Grimme's free-rotor entropy for soft modes, at 1 mol/L. Each state is the lowest arrangement that was found for it, with no symmetry number or entropy of conformers, so values are for one bond. Changes of conformer and of hydrogen bonds, the moves of protons away from an intermediate's centre or within the reactants' and products' complexes, and a metal's uptake of water are all taken to be fast.", "barriers_and_rates": "The barrier is the largest rise in free energy along the path, from the separate reactants, their complex, or any intermediate that is reached before that rise's top. B3LYP-D4, with estimated thermal terms, judges which minima off the path are so reached. But where such a minimum seemed deep enough to raise the barrier, and its way in lay within about 30 kJ/mol of that top, ωB97M-V at 25 °C settles it for all methods. Every method's barrier is along the path that is lowest by ωB97M-V, which needn't be its own lowest. Rates are Eyring's, with no tunnelling or recrossing. The continuum is that of pure water at 25 °C at every temperature, which is a rough stand-in for a hot or concentrated bath, and its own entropy is counted in the energy. Bringing molecules together costs a gas's entropy here, so a barrier from the separate reactants probably grows too fast with temperature, by roughly 15 kJ/mol in 100 K, and these rates give no reliable activation energy."}, "known_errors": "These calculations missed their check against measurements, in every method. On 31 measured rates of molecules in water, ωB97M-V's barriers are 13 kJ/mol (17%) off on average, which is over a hundredfold in rate. It orders 49 of 53 clearly different pairs of molecules' rates rightly, but its differences are about as far off as the measured ones are large. Against 19 etch rates of Si, Ge and their compounds, each taken as one site's barrier, it's 27 kJ/mol (30%) off, and orders only 16 of 21 clear pairs rightly, so it doesn't predict selectivities. Its 22 activation energies are 30 kJ/mol (51%) too low on average. No molecule tested an oxidation, fluoride's attack on Si, or any bond of Si or Ge but Si–O, and nothing tested HfO₂, ZrO₂, a low-k film or any III–V compound but AlN. For Si–Si and Si–H bonds, ωB97M-V's barriers are 4 kJ/mol (5%) off on average against five etch rates of silicon, in baths with no oxidant. In our oxidations by peroxides, ωB97M-V is on average 14 kJ/mol (about 12% of the barrier) above CCSD(T) at 100 highest saddles whose O–O is over 1.7 Å, by up to 49, but on average level with it at 292 shorter ones. So a barrier with a long O–O is probably too high, and its choice between two mechanisms with unlike O–O lengths is unreliable. The products' complex is the lowest oxidised form that was found, which may lie further steps beyond the last saddle. In our own tests, three new searches in place of the one, with an earlier and less thorough way of following them up, moved 102 barriers by 4 kJ/mol (6%) on average, 13 of them by over 10, and by at most 26. Converging and vibrating the structures again in a triple-zeta basis on every atom moved 21 smaller cases' barriers by 1.2 kJ/mol (1.4%) on average, and by at most 4. The forces leave out the grid's response. Adding it, on a finer grid, moved 34 structures' free energies by 0.3 kJ/mol on average (0.4% of a typical barrier), and by at most 3.", "separate_reactants": {"about": "The zero of every level is the cluster alone at 1 mol/L, and the etchant together with its waters at 1 mol/L, each in the continuum.", "cluster": {"centre": "Si3", "centre's_charge": 1.69, "centre's_neighbours": [{"atoms": "Si3–H11", "group": "H, which leaves", "length_ang": 1.463, "bond_order": 0.85, "charge": -0.19}, {"atoms": "Si3–O2", "group": "O(Si)", "length_ang": 1.627, "bond_order": 0.73, "charge": -1.02, "hydrogen_bonds_accepted": 0, "angle_from_the_leaving_atom": 109}, {"atoms": "Si3–O4", "group": "O(Si)", "length_ang": 1.628, "bond_order": 0.73, "charge": -1.02, "hydrogen_bonds_accepted": 0, "angle_from_the_leaving_atom": 109}, {"atoms": "Si3–O6", "group": "O(Si)", "length_ang": 1.628, "bond_order": 0.73, "charge": -1.02, "hydrogen_bonds_accepted": 0, "angle_from_the_leaving_atom": 109}], "highest_filled_eV": -10.949, "lowest_empty_eV": 0.882}, "etchant_with_its_waters": {"molecules": "C₂H₄O₃ + 3 H₂O", "highest_filled_eV": -11.032}}, "mechanism": "oxidation in several steps", "lowest_path_found": [{"point": "the reactants' complex", "molecules": "Si₄H₁₀O₃ + C₂H₄O₃ + 3 H₂O", "free_energy_at_25_C_kJ_per_mol": {"ωB97M-V": 26.9, "PBE0-D3(BJ)": 26.7, "r²SCAN-D4": 26.6, "LC-ωPBE-D3(BJ)": 25.9, "ωB97M-V in C-PCM": 35.2}, "energy_without_thermal_terms_by_ωB97M-V_kJ_per_mol": -38.9, "centre": "Si3", "centre's_charge": 1.69, "centre's_neighbours": [{"atoms": "Si3–H8", "group": "H, which leaves", "length_ang": 1.466, "bond_order": 0.84, "charge": -0.2}, {"atoms": "Si3–O2", "group": "O(Si)", "length_ang": 1.624, "bond_order": 0.74, "charge": -1.01, "hydrogen_bonds_accepted": 0, "angle_from_the_leaving_atom": 111}, {"atoms": "Si3–O4", "group": "O(Si)", "length_ang": 1.637, "bond_order": 0.72, "charge": -1.0, "hydrogen_bonds_accepted": 1, "angle_from_the_leaving_atom": 109}, {"atoms": "Si3–O6", "group": "O(Si)", "length_ang": 1.623, "bond_order": 0.74, "charge": -1.01, "hydrogen_bonds_accepted": 0, "angle_from_the_leaving_atom": 110}]}, {"point": "saddle 1", "what": "Between the two ends of its descents, Si3–O9 forms and H26 moves from O9 to O15.", "unstable_mode_per_cm": "242i", "that_mode_mostly_changes": ["O9–H26", "O15–H26"], "free_energy_at_25_C_kJ_per_mol": {"ωB97M-V": 72.9, "PBE0-D3(BJ)": 72.4, "r²SCAN-D4": 61.0, "LC-ωPBE-D3(BJ)": 72.0, "ωB97M-V in C-PCM": 82.7}, "energy_without_thermal_terms_by_ωB97M-V_kJ_per_mol": 9.4, "note": "By ωB97M-V, with the thermal terms, it lies under a neighbouring minimum, and so is no barrier from that side.", "centre": "Si3", "centre's_charge": 1.61, "centre's_neighbours": [{"atoms": "Si3–H8", "group": "H, which leaves", "length_ang": 1.474, "bond_order": 0.81, "charge": -0.21}, {"atoms": "Si3–O2", "group": "O(Si)", "length_ang": 1.654, "bond_order": 0.7, "charge": -1.01, "hydrogen_bonds_accepted": 0, "angle_from_the_leaving_atom": 121}, {"atoms": "Si3–O4", "group": "O(Si)", "length_ang": 1.725, "bond_order": 0.57, "charge": -1.01, "hydrogen_bonds_accepted": 1, "angle_from_the_leaving_atom": 94}, {"atoms": "Si3–O6", "group": "O(Si)", "length_ang": 1.643, "bond_order": 0.71, "charge": -1.0, "hydrogen_bonds_accepted": 0, "angle_from_the_leaving_atom": 121}, {"atoms": "Si3–O9", "group": "O(O)", "length_ang": 2.024, "bond_order": 0.33, "charge": -0.45, "hydrogen_bonds_accepted": 1, "angle_from_the_leaving_atom": 75}], "other_changing_bonds": [{"atoms": "O9–H26", "length_ang": 1.304, "bond_order": 0.34}, {"atoms": "O15–H26", "length_ang": 1.132, "bond_order": 0.5}]}, {"point": "intermediate 1", "what": "an adduct", "molecules": "Si₄C₂H₁₃O₆⁻ + H₃O⁺ + 2 H₂O", "free_energy_at_25_C_kJ_per_mol": {"ωB97M-V": 73.1, "PBE0-D3(BJ)": 72.4, "r²SCAN-D4": 60.6, "LC-ωPBE-D3(BJ)": 72.5, "ωB97M-V in C-PCM": 86.4}, "energy_without_thermal_terms_by_ωB97M-V_kJ_per_mol": 1.7, "centre": "Si3", "centre's_charge": 1.6, "centre's_neighbours": [{"atoms": "Si3–H8", "group": "H, which leaves", "length_ang": 1.487, "bond_order": 0.8, "charge": -0.22}, {"atoms": "Si3–O2", "group": "O(Si)", "length_ang": 1.667, "bond_order": 0.67, "charge": -1.01, "hydrogen_bonds_accepted": 0, "angle_from_the_leaving_atom": 125}, {"atoms": "Si3–O4", "group": "O(Si)", "length_ang": 1.78, "bond_order": 0.5, "charge": -1.01, "hydrogen_bonds_accepted": 1, "angle_from_the_leaving_atom": 90}, {"atoms": "Si3–O6", "group": "O(Si)", "length_ang": 1.666, "bond_order": 0.67, "charge": -1.01, "hydrogen_bonds_accepted": 0, "angle_from_the_leaving_atom": 122}, {"atoms": "Si3–O9", "group": "O(O)", "length_ang": 1.837, "bond_order": 0.49, "charge": -0.54, "hydrogen_bonds_accepted": 0, "angle_from_the_leaving_atom": 79}]}, {"point": "saddle 2", "what": "Between the two ends of its descents, H8–O9 forms, Si3–H8 breaks, O9–O10 breaks and H26 moves from O15 to O13.", "unstable_mode_per_cm": "516i", "that_mode_mostly_changes": ["H8–O9", "O9–O10"], "free_energy_at_25_C_kJ_per_mol": {"ωB97M-V": 111.4, "PBE0-D3(BJ)": 96.0, "r²SCAN-D4": 62.4, "LC-ωPBE-D3(BJ)": 126.7, "ωB97M-V in C-PCM": 121.6}, "energy_without_thermal_terms_by_ωB97M-V_kJ_per_mol": 39.3, "centre": "Si3", "centre's_charge": 1.68, "centre's_neighbours": [{"atoms": "Si3–H8", "group": "H, which leaves", "length_ang": 1.565, "bond_order": 0.57, "charge": -0.19}, {"atoms": "Si3–O2", "group": "O(Si)", "length_ang": 1.683, "bond_order": 0.63, "charge": -1.0, "hydrogen_bonds_accepted": 1, "angle_from_the_leaving_atom": 94}, {"atoms": "Si3–O4", "group": "O(Si)", "length_ang": 1.669, "bond_order": 0.67, "charge": -1.02, "hydrogen_bonds_accepted": 0, "angle_from_the_leaving_atom": 91}, {"atoms": "Si3–O6", "group": "O(Si)", "length_ang": 1.686, "bond_order": 0.61, "charge": -1.01, "hydrogen_bonds_accepted": 0, "angle_from_the_leaving_atom": 163}, {"atoms": "Si3–O9", "group": "O(O)", "length_ang": 1.72, "bond_order": 0.63, "charge": -0.52, "hydrogen_bonds_accepted": 1, "angle_from_the_leaving_atom": 66}], "other_changing_bonds": [{"atoms": "H8–O9", "length_ang": 1.785, "bond_order": 0.18}, {"atoms": "O9–O10", "length_ang": 1.641, "bond_order": 0.71}]}, {"point": "the products' complex", "molecules": "Si₄H₁₀O₄ + C₂H₄O₂ + 3 H₂O", "free_energy_at_25_C_kJ_per_mol": {"ωB97M-V": -431.6, "PBE0-D3(BJ)": -427.2, "r²SCAN-D4": -426.9, "LC-ωPBE-D3(BJ)": -433.9, "ωB97M-V in C-PCM": -423.6}, "energy_without_thermal_terms_by_ωB97M-V_kJ_per_mol": -503.3, "centre": "Si3", "centre's_charge": 1.93, "centre's_neighbours": [{"atoms": "Si3–H8", "group": "H(O), which leaves", "length_ang": 2.279, "bond_order": 0, "charge": 0.39}, {"atoms": "Si3–O2", "group": "O(Si)", "length_ang": 1.638, "bond_order": 0.69, "charge": -1.01, "hydrogen_bonds_accepted": 1}, {"atoms": "Si3–O4", "group": "O(Si)", "length_ang": 1.619, "bond_order": 0.73, "charge": -1.01, "hydrogen_bonds_accepted": 0}, {"atoms": "Si3–O6", "group": "O(Si)", "length_ang": 1.621, "bond_order": 0.73, "charge": -1.01, "hydrogen_bonds_accepted": 0}, {"atoms": "Si3–O9", "group": "OH", "length_ang": 1.617, "bond_order": 0.8, "charge": -0.93, "hydrogen_bonds_accepted": 0}], "imaginary_modes_counted_as_real_per_cm": ["4i"]}], "barrier": {"at_25_C_kJ_per_mol": {"ωB97M-V": 111.4, "PBE0-D3(BJ)": 96.0, "r²SCAN-D4": 62.4, "LC-ωPBE-D3(BJ)": 126.7, "ωB97M-V in C-PCM": 121.6}, "range_over_the_methods_kJ_per_mol": 64.3, "that_range_as_percent_of_ωB97M-V's_barrier": 58, "by_ωB97M-V_it_runs": "from the separate reactants to saddle 2", "its_parts_by_ωB97M-V_kJ_per_mol": {"energy_in_a_vacuum": 51.0, "the_continuum": -11.7, "zero_point_energy": 6.1, "thermal_enthalpy": -5.2, "minus_T_times_entropy": 71.2}, "the_same_rise_by_the_structures'_B3LYP-D4_kJ_per_mol": 95.9}, "rates": [{"celsius": 25, "barrier_by_ωB97M-V_kJ_per_mol": 111.4, "log10_of_the_rate_per_second_with_1_mol_per_L_of_etchant": {"ωB97M-V": -6.7, "PBE0-D3(BJ)": -4.0, "r²SCAN-D4": 1.9, "LC-ωPBE-D3(BJ)": -9.4, "ωB97M-V in C-PCM": -8.5}, "log10_of_the_dilute_rate_constant_from_the_separate_reactants_by_ωB97M-V_L_per_mol_s": -6.7}, {"celsius": 80, "barrier_by_ωB97M-V_kJ_per_mol": 123.9, "log10_of_the_rate_per_second_with_1_mol_per_L_of_etchant": {"ωB97M-V": -5.5, "PBE0-D3(BJ)": -3.2, "r²SCAN-D4": 1.8, "LC-ωPBE-D3(BJ)": -7.7, "ωB97M-V in C-PCM": -7.0}}], "net_reaction": {"about": "That bond's reaction with the neutral reagent, between separate molecules in the continuum with no explicit water, each at 1 mol/L but for water, which is pure. The path's own products may differ from these, as by taking up water. Against eight measured equilibria, ωB97M-V's net reactions are 28 kJ/mol (109%) too favourable for the four in which HF replaces a borate's OH, and 6 (47%) off on average for the rest.", "smiles": "CC(=O)OO + [SiH3]O[SiH](O[SiH3])O[SiH3] >> CC(=O)O + O[Si](O[SiH3])(O[SiH3])O[SiH3]", "free_energy_at_25_C_kJ_per_mol": {"ωB97M-V": -446.1, "PBE0-D3(BJ)": -437.6, "r²SCAN-D4": -435.1, "LC-ωPBE-D3(BJ)": -448.0, "CCSD(T)": -455.3, "ωB97M-V in C-PCM": -442.2}, "energy_without_thermal_terms_by_ωB97M-V_kJ_per_mol": -455.8}, "starts_in_the_search": 7667, "series": ["Si–H, with SiH₃ or OSiH₃ on the centre, in which what changes is the number of OSiH₃ groups on the centre", "Si(OSiH₃)₃–H with each etchant"], "structures_ang": {"the separate cluster": ["Si 1.276 -0.475 -2.249", "O 0.045 0.480 -1.705", "Si -1.075 0.769 -0.561", "O -0.399 1.595 0.669", "Si 0.950 1.862 1.581", "O -1.669 -0.642 -0.009", "Si -1.509 -1.902 1.044", "H 1.302 -1.741 -1.478", "H 2.558 0.246 -2.074", "H 1.051 -0.760 -3.684", "H -2.163 1.560 -1.137", "H 2.108 1.162 0.973", "H 0.714 1.347 2.949", "H 1.207 3.319 1.628", "H -1.102 -3.111 0.291", "H -2.815 -2.134 1.702", "H -0.480 -1.574 2.061"], "the reactants' complex": ["Si -2.609 0.443 -0.015", "O -1.020 0.853 0.174", "Si 0.045 1.912 0.791", "O 1.535 1.492 0.258", "Si 3.017 1.065 0.883", "O 0.038 1.857 2.413", "Si -0.442 1.158 3.828", "H -0.261 3.273 0.340", "O 1.545 -1.854 -1.817", "O 1.432 -1.749 -0.396", "C 0.203 -2.067 0.065", "C 0.190 -2.073 1.562", "O -0.736 -2.340 -0.654", "O -1.312 -1.865 -3.355", "O -0.865 0.805 -3.731", "O 1.544 0.652 -2.495", "H -2.943 -0.656 0.916", "H -3.454 1.624 0.290", "H -2.829 0.020 -1.414", "H 3.806 0.490 -0.226", "H 2.843 0.077 1.970", "H 3.685 2.277 1.412", "H 0.630 0.262 4.317", "H -0.690 2.235 4.813", "H -1.683 0.381 3.599", "H 1.552 -0.872 -2.098", "H 0.357 -3.110 1.895", "H -0.798 -1.750 1.914", "H 0.982 -1.439 1.980", "H -1.023 -2.049 -2.434", "H -2.247 -2.119 -3.377", "H -1.116 -0.145 -3.601", "H -1.547 1.314 -3.268", "H 0.657 0.807 -2.912", "H 1.510 1.093 -1.626"], "saddle 1": ["Si -1.354 2.356 -0.379", "O -0.714 0.850 -0.211", "Si 0.465 0.153 0.716", "O 0.671 1.460 1.823", "Si 1.912 2.495 2.123", "O 1.970 0.197 0.057", "Si 2.934 0.028 -1.257", "H 0.130 -0.832 1.761", "O 0.072 -1.558 -0.292", "O 0.147 -1.414 -1.722", "C 0.446 -2.571 -2.353", "C 0.608 -2.332 -3.825", "O 0.578 -3.632 -1.781", "O -1.616 1.147 3.361", "O -2.254 -2.104 0.181", "O -3.249 -0.389 1.798", "H -2.242 2.324 -1.564", "H -2.148 2.739 0.813", "H -0.289 3.367 -0.597", "H 3.099 1.775 2.653", "H 2.313 3.235 0.901", "H 1.446 3.465 3.144", "H 4.244 0.642 -0.931", "H 2.349 0.720 -2.430", "H 3.142 -1.404 -1.582", "H -1.170 -1.871 -0.046", "H 0.191 -1.366 -4.134", "H 1.687 -2.345 -4.048", "H 0.131 -3.154 -4.376", "H -1.379 0.669 4.171", "H -0.758 1.328 2.912", "H -2.637 -1.411 0.844", "H -2.303 -2.977 0.608", "H -3.791 0.251 1.311", "H -2.630 0.158 2.351"], "intermediate 1": ["Si -0.802 2.002 -0.544", "O -0.408 0.434 -0.280", "Si 0.763 -0.381 0.581", "O 1.003 0.953 1.735", "Si 2.327 1.881 2.016", "O 2.284 -0.199 -0.074", "Si 3.106 -0.108 -1.486", "H 0.500 -1.312 1.710", "O 0.401 -1.937 -0.325", "O 0.449 -1.771 -1.761", "C -0.755 -1.756 -2.337", "C -0.645 -1.485 -3.808", "O -1.805 -1.929 -1.738", "O -1.150 1.065 3.280", "O -2.420 -2.159 0.910", "O -3.045 -0.037 2.087", "H -1.701 2.041 -1.723", "H -1.516 2.588 0.617", "H 0.400 2.824 -0.832", "H 3.486 1.074 2.477", "H 2.741 2.657 0.820", "H 1.971 2.841 3.093", "H 4.366 0.633 -1.228", "H 2.323 0.620 -2.514", "H 3.453 -1.457 -2.000", "H -2.066 -2.048 -0.010", "H -0.946 -0.438 -3.976", "H 0.379 -1.625 -4.176", "H -1.345 -2.136 -4.350", "H -0.953 0.588 4.101", "H -0.306 1.045 2.741", "H -2.749 -0.904 1.564", "H -1.703 -2.585 1.406", "H -3.416 0.597 1.448", "H -2.220 0.421 2.575"], "saddle 2": ["Si -1.148 2.707 -0.008", "O -0.796 1.450 1.020", "Si 0.565 0.459 1.045", "O 1.732 0.998 2.110", "Si 2.929 2.127 2.048", "O 1.247 1.083 -0.365", "Si 2.299 1.014 -1.606", "H -0.031 -0.507 2.124", "O 0.388 -1.169 0.521", "O 0.803 -1.608 -1.005", "C -0.202 -1.550 -1.843", "C 0.174 -2.004 -3.230", "O -1.343 -1.176 -1.562", "O -1.023 -3.298 1.604", "O -2.789 -1.792 0.513", "O -2.977 0.193 2.086", "H -2.443 3.258 0.458", "H -0.114 3.764 0.063", "H -1.299 2.241 -1.406", "H 3.964 1.753 1.051", "H 2.385 3.462 1.695", "H 3.554 2.192 3.391", "H 3.367 0.008 -1.378", "H 2.936 2.346 -1.760", "H 1.592 0.691 -2.869", "H -2.225 -1.473 -0.263", "H -0.194 -1.262 -3.953", "H 1.255 -2.145 -3.344", "H -0.344 -2.958 -3.421", "H -0.873 -4.136 1.138", "H -0.322 -2.687 1.287", "H -2.915 -0.986 1.154", "H -2.186 -2.471 0.992", "H -3.760 0.744 1.927", "H -2.204 0.733 1.788"], "the products' complex": ["Si -1.948 1.726 -0.275", "O -0.963 0.916 0.791", "Si 0.623 0.715 1.148", "O 1.102 1.928 2.107", "Si 0.823 3.358 2.871", "O 1.442 0.746 -0.250", "Si 2.887 0.579 -1.025", "H 0.948 -1.518 1.464", "O 0.854 -0.662 1.964", "O 0.755 -2.009 -1.964", "C -0.192 -1.315 -2.340", "C -0.122 -0.431 -3.550", "O -1.346 -1.265 -1.710", "O -1.703 -2.793 0.352", "O 1.050 -2.923 0.566", "O -2.488 -1.006 2.292", "H -3.195 0.946 -0.413", "H -2.253 3.062 0.289", "H -1.271 1.884 -1.579", "H 1.581 4.431 2.186", "H -0.626 3.671 2.840", "H 1.282 3.240 4.274", "H 2.646 0.691 -2.479", "H 3.490 -0.736 -0.703", "H 3.804 1.659 -0.586", "H 1.014 -2.657 -0.388", "H -0.053 0.614 -3.209", "H 0.761 -0.673 -4.154", "H -1.040 -0.525 -4.147", "H -2.035 -2.208 1.076", "H -1.408 -1.877 -0.892", "H -0.802 -3.056 0.629", "H 1.823 -3.497 0.669", "H -2.015 -0.251 1.889", "H -3.425 -0.761 2.256"]}, "run_times": ["search by a learned potential (OrbMol-v2) plus a model of solvation (35 atoms): 974 s on 32 vCPUs (AMD EPYC).", "convergence of saddles, with the descents to their ends, by B3LYP-D4 in C-PCM water, in PySCF, 2 runs (35 atoms): 1,220 to 1,485 s each on 16 vCPUs (AMD EPYC).", "relaxation of the lowest candidates by B3LYP-D4 in C-PCM water, in PySCF, 3 runs (35 atoms): 760 to 1,078 s each on 16 vCPUs (AMD EPYC, Intel Xeon).", "vibrations by B3LYP-D4 in C-PCM water, in PySCF, 5 runs (35 atoms): 1,150 to 1,553 s each on 32 vCPUs (AMD EPYC, Intel Xeon).", "search by a learned potential (OrbMol-v2) plus a model of solvation, 3 runs (17 to 18 atoms): 213 to 634 s each on 16 vCPUs (AMD EPYC).", "relaxation of the lowest candidates by B3LYP-D4 in C-PCM water, in PySCF, 2 runs (17 to 18 atoms): 175 to 395 s each on 8 vCPUs (AMD EPYC).", "vibrations by B3LYP-D4 in C-PCM water, in PySCF, 3 runs (17 to 18 atoms): 191 to 315 s each on 16 vCPUs (AMD EPYC).", "relaxation of the lowest candidates by B3LYP-D4 in C-PCM water, in PySCF, 3 runs (8 to 18 atoms): 30 to 246 s each on 4 vCPUs (AMD EPYC).", "search by a learned potential (OrbMol-v2) plus a model of solvation, 2 runs (8 to 9 atoms): 22 to 279 s each on 4 vCPUs (AMD EPYC).", "vibrations by B3LYP-D4 in C-PCM water, in PySCF, 2 runs (8 to 9 atoms): 50 to 58 s each on 4 vCPUs (AMD EPYC).", "def2-TZVPD single points in PySCF, in four functionals in SMD water, and in ωB97M-V also in C-PCM and a vacuum, 5 runs (35 atoms): 864 to 1,447 s each on 8 vCPUs (AMD EPYC).", "def2-TZVPD single points in PySCF, in four functionals in SMD water, and in ωB97M-V also in C-PCM and a vacuum, 5 runs (8 to 18 atoms): 44 to 325 s each on 4 vCPUs (AMD EPYC)."]}